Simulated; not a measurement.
{"formula": "CrP2O7", "space_group": "P2_1", "property": "relaxed structure and formation energy", "method": {"name": "r²SCAN+U (U = 1 eV on Cr)", "program": "dft", "known_error": "On oxides and halides with a U in our tests, it missed measured formation enthalpies by 0.03 eV per atom and volumes by 1% on average. Its competing phases and elements may have used one too. Put on one zero, their energies agreed within 0.13 meV per atom in nine of ten, but about one magnetic run in fifty ended in another state."}, "notes": ["A learned potential took the relaxation's first steps, and DFT finished it. No distortion of lower symmetry was looked for, except any that an order of spins or orbitals brings, so the crystal may be unstable against one.", "The hull is built from a list of measured and predicted phases of these elements, in the same method. Most of those were relaxed by a learned potential and then loosely by DFT, which in a few left the potential's cell as it was.", "The energies of the metals with a U, and of O₂, F₂ and Cl₂, each have a shift that is fitted to measured formation enthalpies.", "A label such as P1 counts that element's sites, in the structure's order.", "The formation energy is relative to Cr's fitted energy, black P (measured enthalpies usually start from red P or else from white P, which lies higher) and O₂'s fitted energy.", "The relaxed crystal is itself among the listed phases, one from the Materials Project.", "r²SCAN+U can choose the wrong magnetic order, or give one to a crystal that really has none."], "caution": "Some of these results are doubtful; see the notes after them.", "structure": {"cell": {"a": 4.726, "b": 7.891, "c": 6.898, "beta": 106.08}, "sites": [["Cr", "2a", 0.2224, 0, 0.229], ["P", "2a", 0.2313, 0.7371, 0.6081], ["P", "2a", 0.3862, 0.315, 0.0031], ["O", "2a", 0.0324, 0.1834, 0.3219], ["O", "2a", 0.1379, 0.8399, 0.4188], ["O", "2a", 0.1406, 0.4448, 0.9545], ["O", "2a", 0.2828, 0.1351, 0.0114], ["O", "2a", 0.4186, 0.8237, 0.1406], ["O", "2a", 0.4211, 0.8639, 0.7756], ["O", "2a", 0.4262, 0.5833, 0.5955]], "relaxed_in": "r²SCAN+U (U = 1 eV on Cr)", "before_relaxation": {"source": "a calculated one from the Materials Project", "space_group": "P2_1", "cell": {"a": 4.801, "b": 8.024, "c": 6.973, "beta": 106.28}, "sites": [["Cr", "2a", 0.2197, 0, 0.2275], ["P", "2a", 0.2338, 0.734, 0.6038], ["P", "2a", 0.387, 0.3173, 0.0081], ["O", "2a", 0.0276, 0.1789, 0.3285], ["O", "2a", 0.1398, 0.8334, 0.4135], ["O", "2a", 0.1451, 0.4473, 0.9608], ["O", "2a", 0.2795, 0.1396, 0.0119], ["O", "2a", 0.418, 0.8265, 0.1336], ["O", "2a", 0.4191, 0.863, 0.7698], ["O", "2a", 0.4302, 0.5823, 0.5933]]}}, "values": {"formation_energy_eV_per_atom": -2.299, "energy_above_hull_meV_per_atom": 24, "band_gap_eV": 0.62, "gap_is_direct": false, "least_direct_gap_eV": 0.7, "density_g_per_cm3": 3.04, "volume_Å3_per_atom": 12.36, "magnetic_order": "ferromagnetic", "kind_of_order_is_decided_in_this_method": true, "net_moment_μB_per_formula_unit": 2.0, "dimensions_of_bonding": 3, "is_polar": true, "nearest_neighbours_Å": {"P–O": 1.5, "Cr–O": 1.87}, "neighbours": {"Cr": "6 O at 1.87 to 1.94 Å [CrO₆ octahedron, angles 85 to 96°]", "P1 and P2": "4 O at 1.50 to 1.60 Å", "O1, O2, O3, O4, O5 and O7": "1 P at 1.50 to 1.54 Å and 1 Cr at 1.87 to 1.94 Å (P–O–Cr 132 to 151°)", "O6": "2 P at 1.59 and 1.60 Å (127° apart)"}, "lowest_mixture_of_other_formulas": [{"formula": "Cr2P4O13", "space_group": "P2_1/c", "share_of_atoms": 0.95, "formation_energy_eV_per_atom": -2.445, "structure_is_from": "the Materials Project"}, {"formula": "O2", "share_of_atoms": 0.05}], "energy_above_that_mixture_meV_per_atom": 24}, "notes_on_the_results": {"notes": ["Through its 6 O, Cr shares corners with 6 P. Through its 4 O, each P shares corners with 3 Cr and 1 P (P–O–P 127°).", "Another structure of this formula, one from the Materials Project in space group C2, lies 25 meV per atom above the crystal.", "Occupations of the d shells' natural orbitals, out of 1 for each spin, with U = 1 eV on Cr: Cr, majority 0.97, 0.96, 0.42, 0.38, 0.33 and minority 0.31, 0.29, 0.19, 0.13, 0.12.", "The electrons with a U may settle in several states, and this is the lowest that a search found in this cell.", "The band gap is indirect, from a point near k = (0.31, 0.25, −0.28) to Γ. Both edges of the gap belong to the majority spin. The least direct gap within one spin lies at Γ. Here k is in the reciprocal axes of the conventional cell.", "In our tests on oxides of tetravalent or pentavalent Cr, so narrow a gap in r²SCAN with a U was typically a quarter of HSE06's. So it may be several times too narrow, though the only one that we could set against measurement was too wide."]}, "run_times": {"relaxation_and_ground_state": ["The learned potential PET-OMat, first guess at the structure, which DFT may not use (20 atoms): 10 s on 4 vCPUs (Intel Xeon).", "r²SCAN+U single point, 8 runs (20 atoms): from 14 s (20 k-points, spin-polarised, light settings) to 34 s (40 k-points, spin-polarised) on 4 vCPUs (AMD EPYC), summing to 3.2 min.", "r²SCAN+U single point, 15 runs (spin-polarised): from 15 s (20 atoms, 48 k-points, light settings) to 67 s (40 atoms, 80 k-points) on 16 vCPUs (AMD EPYC), summing to 6.5 min.", "r²SCAN+U search for the lowest filling of the orbitals, 2 runs (20 atoms, 12 k-points, spin-polarised, light settings): 16 to 56 s each on 4 vCPUs (AMD EPYC).", "r²SCAN+U relaxation, 2 runs (spin-polarised): 38 s (20 atoms, 72 k-points, 7 steps) and 1.8 min (40 atoms, 45 k-points, 5 steps) on 16 vCPUs (AMD EPYC).", "r²SCAN+U single point with band energies, 2 runs (20 atoms, 160 k-points, spin-polarised): 29 s (bands at 31 k-points) and 42 s (bands at 164 k-points) on 16 vCPUs (AMD EPYC).", "Together these used 3.0 vCPU-hours."]}}